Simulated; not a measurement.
{"formula": "Ba3SrMg2", "space_group": "P4/mmm", "property": "relaxed structure and formation energy", "method": {"name": "r²SCAN", "program": "dft", "known_error": "On alloys and other crystals with few anions or none in our tests, it missed measured formation enthalpies by 0.05 eV per atom and volumes by 1.5% on average. Its competing phases and elements may have used any of our builds. Put on one zero, their energies agreed within 0.13 meV per atom in nine of ten, but about one magnetic run in fifty ended in another state."}, "notes": ["A learned potential took the relaxation's first steps, and DFT finished it. No distortion of lower symmetry was looked for, except any that an order of spins or orbitals brings, so the crystal may be unstable against one.", "The states at the Fermi level are averaged over about 0.1 eV.", "A label such as Ba1 counts that element's sites, in the structure's order."], "structure": {"cell": {"a": 4.378, "c": 15.251}, "sites": [["Ba", "1a", 0, 0, 0], ["Ba", "2g", 0, 0, 0.2861], ["Sr", "1d", 0.5, 0.5, 0.5], ["Mg", "2h", 0.5, 0.5, 0.1452]], "relaxed_in": "r²SCAN", "before_relaxation": {"source": "a calculated one from the Alexandria database", "space_group": "P4/mmm", "cell": {"a": 4.36, "c": 15.072}, "sites": [["Ba", "1a", 0, 0, 0], ["Ba", "2g", 0, 0, 0.2897], ["Sr", "1d", 0.5, 0.5, 0.5], ["Mg", "2h", 0.5, 0.5, 0.1469]]}}, "values": {"formation_energy_eV_per_atom": null, "cohesive_energy_eV_per_atom": 1.93, "band_gap_eV": 0.0, "states_at_fermi_level_per_eV_per_atom": 0.85, "unenhanced_sommerfeld_coefficient_mJ_per_K2_per_mol_of_atoms": 2.0, "density_g_per_cm3": 3.11, "volume_Å3_per_atom": 48.72, "magnetic_order": "antiferromagnetic", "kind_of_order_is_decided_in_this_method": true, "net_moment_μB_per_formula_unit": 0.0, "dimensions_of_bonding": 3, "is_polar": false, "nearest_neighbours_Å": {"Ba–Mg": 3.77, "Sr–Sr": 4.38}, "neighbours": {"Ba1": "8 Mg at 3.81 Å and 6 Ba (2 at 4.36 and 4 at 4.38 Å)", "Ba2": "4 Mg at 3.77 Å, 5 Ba (1 at 4.36 and 4 at 4.38 Å) and 4 Sr at 4.50 Å", "Sr": "4 Sr at 4.38 Å and 8 Ba at 4.50 Å [cuboctahedron]", "Mg": "8 Ba (4 at 3.77 and 4 at 3.81 Å) [cube]"}, "energy_above_hull_meV_per_atom": null}, "notes_on_the_results": {"notes": ["Relaxing this order promised next to no gain, so its structure is the one that was relaxed without spin.", "The energy above the hull has no value, since the competing phases weren't searched for spins that no one atom holds, which could lower them too. Nor were the elements, so the formation energy, which such spins could change by much of its size, has no value either.", "The spin density's absolute value adds up to 1.06 μB per formula unit, and the moments within atomic spheres, without their signs, to 0.08. Before it's relaxed, this state lies 8.3 meV per atom below the one without spin. DFT often gives a metal weak moments that the real one lacks, so this one's may not be real."]}, "run_times": {"relaxation_and_ground_state": ["The learned potential PET-MAD, first guess at the structure, which DFT may not use (6 atoms): 22 s on 4 vCPUs (AMD EPYC).", "r²SCAN single point, 3 runs (6 atoms): from 9 s (128 k-points, light settings) to 25 s (128 k-points, spin-polarised, light settings) on 4 vCPUs, summing to 48 s.", "r²SCAN relaxation, 3 runs (6 atoms): from 8 s (288 k-points, 4 steps) to 18 s (144 k-points, spin-polarised, 5 steps) on 16 vCPUs (AMD EPYC), summing to 43 s.", "r²SCAN single point, 18 runs: from 11 s (6 atoms, 72 k-points, light settings) to 4.8 min (12 atoms, 144 k-points, spin-polarised) on 4 vCPUs (Intel Xeon), summing to 17 min.", "r²SCAN relaxation (12 atoms, 144 k-points, spin-polarised, 2 steps): 2.8 min on 4 vCPUs (Intel Xeon).", "r²SCAN single point with band energies (12 atoms, 144 k-points, bands at 114 k-points, spin-polarised): 6.9 min on 4 vCPUs (Intel Xeon).", "Together these used 2.1 vCPU-hours."]}}